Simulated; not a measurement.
{"formula": "C19H11Cl2N3O2S", "space_group": "P-1", "property": "electric field gradients and quadrupole couplings", "method": {"name": "r²SCAN+rVV10", "program": "dft", "known_error": "In our tests on 74 crystals, 83 quadrupole couplings of various elements lay typically 10% from the measured ones, and within 25% four times in five, though small ones can be far off."}, "notes": ["The gradients are for atoms at rest. Vzz is the tensor's principal value of largest size. A coupling is the size of eQVzz/h, for the isotope's tabulated quadrupole moment Q (Stone, IAEA, INDC(NDS)-0833, 2021). A site's number counts its element's sites in the structure's order.", "Our tests had no ²H, and no ¹⁴N in a molecule. Where water or a CH₃, NH₃ or NH₄ group turns, a measured coupling is an average, and can be far smaller.", "The remaining notes are on the crystal's structure and ground state.", "In a crystal of molecules, the gap in r²SCAN+rVV10 was typically 35 to 45% narrower than by G₀W₀ in our tests."], "caution": "Some of these results are doubtful; see the notes after them.", "structure": {"cell": {"a": 8.43, "b": 10.576, "c": 10.457, "alpha": 102.18, "beta": 89.04, "gamma": 112.96}, "sites": [["C", "2i", 0.0174, 0.473, 0.2924], ["C", "2i", 0.0155, 0.6549, 0.6676], ["C", "2i", 0.0286, 0.1797, 0.4488], ["C", "2i", 0.0839, 0.317, 0.4137], ["C", "2i", 0.0969, 0.5038, 0.7911], ["C", "2i", 0.1371, 0.917, 0.2331], ["C", "2i", 0.1522, 0.6051, 0.3313], ["C", "2i", 0.2121, 0.8395, 0.2832], ["C", "2i", 0.2346, 0.0582, 0.2371], ["C", "2i", 0.2568, 0.6073, 0.865], ["C", "2i", 0.2607, 0.7347, 0.9401], ["C", "2i", 0.3009, 0.296, 0.5637], ["C", "2i", 0.3822, 0.9018, 0.3369], ["C", "2i", 0.4042, 0.1225, 0.292], ["C", "2i", 0.405, 0.5787, 0.8642], ["C", "2i", 0.4095, 0.8309, 0.0145], ["C", "2i", 0.4428, 0.1975, 0.9863], ["C", "2i", 0.4449, 0.3235, 0.0632], ["C", "2i", 0.477, 0.0437, 0.3416], ["H", "2i", 0.0058, 0.8655, 0.19], ["H", "2i", 0.1375, 0.7422, 0.7049], ["H", "2i", 0.1398, 0.0859, 0.5597], ["H", "2i", 0.1456, 0.7573, 0.9443], ["H", "2i", 0.1772, 0.1182, 0.1964], ["H", "2i", 0.2697, 0.64, 0.3922], ["H", "2i", 0.4053, 0.4809, 0.8063], ["H", "2i", 0.4122, 0.9286, 0.0743], ["H", "2i", 0.3898, 0.9097, 0.6186], ["H", "2i", 0.4439, 0.8407, 0.3701], ["H", "2i", 0.4796, 0.2329, 0.2944], ["O", "2i", 0.1085, 0.9215, 0.5898], ["O", "2i", 0.4242, 0.3102, 0.6315], ["N", "2i", 0.0389, 0.3703, 0.7992], ["N", "2i", 0.1136, 0.6945, 0.2756], ["N", "2i", 0.1516, 0.1775, 0.5317], ["S", "2i", 0.2885, 0.4295, 0.4886], ["Cl", "2i", 0.2602, 0.0754, 0.8922], ["Cl", "2i", 0.2611, 0.3586, 0.0726]], "relaxed_in": "r²SCAN+rVV10", "starting_structure": "a measured one from the Crystallography Open Database"}, "values": {"sites": {"C1": {"Vzz_1e21_V_per_m2": 1.02, "asymmetry": 0.09}, "C2": {"Vzz_1e21_V_per_m2": 3.18, "asymmetry": 0.17}, "C3": {"Vzz_1e21_V_per_m2": 3.17, "asymmetry": 0.64}, "C4": {"Vzz_1e21_V_per_m2": 1.77, "asymmetry": 0.97}, "C5": {"Vzz_1e21_V_per_m2": 1.95, "asymmetry": 0.51}, "C6": {"Vzz_1e21_V_per_m2": 2.7, "asymmetry": 0.33}, "C7": {"Vzz_1e21_V_per_m2": -2.44, "asymmetry": 0.05}, "C8": {"Vzz_1e21_V_per_m2": -3.18, "asymmetry": 0.33}, "C9": {"Vzz_1e21_V_per_m2": 3.02, "asymmetry": 0.1}, "C10": {"Vzz_1e21_V_per_m2": 2.2, "asymmetry": 0.53}, "C11": {"Vzz_1e21_V_per_m2": 2.75, "asymmetry": 0.08}, "C12": {"Vzz_1e21_V_per_m2": 2.55, "asymmetry": 0.71}, "C13": {"Vzz_1e21_V_per_m2": 2.61, "asymmetry": 0.3}, "C14": {"Vzz_1e21_V_per_m2": 2.88, "asymmetry": 0.11}, "C15": {"Vzz_1e21_V_per_m2": 2.54, "asymmetry": 0.32}, "C16": {"Vzz_1e21_V_per_m2": 2.71, "asymmetry": 0.35}, "C17": {"Vzz_1e21_V_per_m2": -3.0, "asymmetry": 0.86}, "C18": {"Vzz_1e21_V_per_m2": -2.96, "asymmetry": 0.87}, "C19": {"Vzz_1e21_V_per_m2": 3.18, "asymmetry": 0.07}, "H1": {"Vzz_1e21_V_per_m2": 2.84, "asymmetry": 0.05, "isotope": "2H", "quadrupole_coupling_size_MHz": 0.196, "highest_NQR_line_MHz": 0.15}, "H2": {"Vzz_1e21_V_per_m2": 2.75, "asymmetry": 0.06, "isotope": "2H", "quadrupole_coupling_size_MHz": 0.19, "highest_NQR_line_MHz": 0.145}, "H3": {"Vzz_1e21_V_per_m2": 2.51, "asymmetry": 0.2, "isotope": "2H", "quadrupole_coupling_size_MHz": 0.174, "highest_NQR_line_MHz": 0.139}, "H4": {"Vzz_1e21_V_per_m2": 2.86, "asymmetry": 0.07, "isotope": "2H", "quadrupole_coupling_size_MHz": 0.197, "highest_NQR_line_MHz": 0.152}, "H5": {"Vzz_1e21_V_per_m2": 2.84, "asymmetry": 0.05, "isotope": "2H", "quadrupole_coupling_size_MHz": 0.197, "highest_NQR_line_MHz": 0.15}, "H6": {"Vzz_1e21_V_per_m2": 2.89, "asymmetry": 0.11, "isotope": "2H", "quadrupole_coupling_size_MHz": 0.2, "highest_NQR_line_MHz": 0.156}, "H7": {"Vzz_1e21_V_per_m2": 2.79, "asymmetry": 0.08, "isotope": "2H", "quadrupole_coupling_size_MHz": 0.193, "highest_NQR_line_MHz": 0.148}, "H8": {"Vzz_1e21_V_per_m2": 2.85, "asymmetry": 0.06, "isotope": "2H", "quadrupole_coupling_size_MHz": 0.197, "highest_NQR_line_MHz": 0.15}, "H9": {"Vzz_1e21_V_per_m2": 2.82, "asymmetry": 0.06, "isotope": "2H", "quadrupole_coupling_size_MHz": 0.195, "highest_NQR_line_MHz": 0.149}, "H10": {"Vzz_1e21_V_per_m2": 2.8, "asymmetry": 0.09, "isotope": "2H", "quadrupole_coupling_size_MHz": 0.194, "highest_NQR_line_MHz": 0.149}, "H11": {"Vzz_1e21_V_per_m2": 2.87, "asymmetry": 0.06, "isotope": "2H", "quadrupole_coupling_size_MHz": 0.198, "highest_NQR_line_MHz": 0.152}, "O1": {"Vzz_1e21_V_per_m2": -13.5, "asymmetry": 0.39, "isotope": "17O", "quadrupole_coupling_size_MHz": 8.33, "highest_NQR_line_MHz": 2.43}, "O2": {"Vzz_1e21_V_per_m2": -13.8, "asymmetry": 0.19, "isotope": "17O", "quadrupole_coupling_size_MHz": 8.55, "highest_NQR_line_MHz": 2.55}, "N1": {"Vzz_1e21_V_per_m2": -9.12, "asymmetry": 0.85, "isotope": "14N", "quadrupole_coupling_size_MHz": 4.51, "highest_NQR_line_MHz": 4.34}, "N2": {"Vzz_1e21_V_per_m2": -5.41, "asymmetry": 0.58, "isotope": "14N", "quadrupole_coupling_size_MHz": 2.67, "highest_NQR_line_MHz": 2.4}, "N3": {"Vzz_1e21_V_per_m2": -5.69, "asymmetry": 0.39, "isotope": "14N", "quadrupole_coupling_size_MHz": 2.81, "highest_NQR_line_MHz": 2.39}, "S": {"Vzz_1e21_V_per_m2": -18.5, "asymmetry": 0.93, "isotope": "33S", "quadrupole_coupling_size_MHz": 31.0, "highest_NQR_line_MHz": 17.6}, "Cl1": {"Vzz_1e21_V_per_m2": 36.0, "asymmetry": 0.16, "Vzz_axis": "towards a neighbouring C", "isotope": "35Cl", "quadrupole_coupling_size_MHz": 71.0, "highest_NQR_line_MHz": 35.7}, "Cl2": {"Vzz_1e21_V_per_m2": 36.2, "asymmetry": 0.14, "Vzz_axis": "towards a neighbouring C", "isotope": "35Cl", "quadrupole_coupling_size_MHz": 71.6, "highest_NQR_line_MHz": 35.9}}}, "ground_state": {"method": "r²SCAN+rVV10", "program": "dft", "energy_above_hull_meV_per_atom": 304, "magnetic_order": "none"}, "notes_on_the_results": {"notes": ["By Löwdin's projections, Cl1's p orbital along the axis of Vzz holds 1.26 electrons, and the two across it 1.93 each on average; Cl2's p orbital along the axis of Vzz holds 1.26 electrons, and the two across it 1.93 each on average. These counts move charge from anions to cations, so they compare only between sites with like neighbours, and to about 0.03 electron. In our tests such counts followed large changes of a gradient, but not always those of about 10%.", "Where the asymmetry is near 1, Vzz's sign and axis say little.", "The remaining notes are on the crystal's structure and ground state.", "Its volume ends 6% smaller than in the measured structure from which it began. The calculation leaves out thermal and zero-point expansion."]}, "run_times": {"this_property": ["r²SCAN+rVV10 single point with electric field gradients (76 atoms, 60 k-points): 23 s on 16 vCPUs (AMD EPYC).", "r²SCAN+rVV10 single point (76 atoms, 60 k-points): 79 s on 16 vCPUs (Intel Xeon).", "Together these used 27 vCPU-minutes."]}}